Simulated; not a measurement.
{"material": "amorphous SiO₂/largely crystalline HfO₂ with an oxide layer of 75% Tb and 25% P", "family": "dipole layers between amorphous silica and largely crystalline hafnia", "design": {"dopant": "Tb", "codopant": "P", "share": 25}, "added_cations_1e14_per_cm2": {"P": 1.81, "Tb": 5.44}, "method": "Learned potentials made this structure. NEP89 quenched the two films, and PET-MAD relaxed them, and then, with every mass set to 25 u, melted the middle of the stack at 5000 K, held it at 3200 K for 4.5 ps, cooled it to 1400 K in 9 ps and then to 100 K, and relaxed it. r²SCAN in our DFT code at 500 eV (PAW, Γ point, dipole correction) then relaxed it for up to 12 steps, towards 0.12 eV/Å. Atoms tagged 0 stayed where the potentials put them, and those tagged 2 moved as one body. The undoped stacks' and crystalline oxides' values were calculated beforehand in our DFT code, with the same PAW files. A threshold shift is the vacuum step of a blank, which is the same stack with a layer of HfO₂, less this stack's. The learned potential is poor for open 4f shells, so it melted Y in place of Tb, and only the DFT relaxation tells the two apart. There Tb is trivalent, with its 4f electrons held in the core, so their levels are left out of the gap. In trials with P alone, no chain of bonds joined the silica to the hafnia in 3 of 16 cells. The shift of such a cell is that of two separate faces with the oxide between them, and not of a bonded gate stack.", "check_against_measurements": "This method missed its check: for six elements, differences between mean shifts were 0.32 V off, where 0.25 was allowed and predicting no change gives 0.44. That supports a large change's direction, and not its size. The other quantities are unchecked. No measured shift was compared for P. No measured shift was compared for Tb.", "limits": "There is no silicon channel, gate metal or fixed charge, and the layer was put at the interface by hand. The potentials have no explicit long-range electrostatics. PET-MAD's energies favour large dipoles more than r²SCAN's do, so it probably exaggerates differences between layers. The slab's free faces can set its gap. The melt's height is fixed by an assumed volume for each oxide, which the added thickness mostly repeats.", "note": "This is one small glass. Its step scatters from glass to glass by 0.6 to 1.2 V, depending on the layer, so only the mean of many is a prediction. A state's shares are as our DFT code divides it among the atoms, and another division would give other shares.", "caution": "Some of these results are doubtful; see the notes after them.", "zero_of_the_shifts": "The blank only adds HfO₂ to HfO₂, which should shift nothing, yet its vacuum step lies 0.26 ± 0.05 V from that of the stack with no layer, for an unknown cause. So the zero of these shifts is unsure by about that much, and those from the blank were mostly more negative than the measured ones.", "threshold_shift_of_all_cells_V": {"mean": -0.314, "standard_error": 0.079, "cells": 126, "mean_from_the_stack_with_no_layer": -0.048}, "r2SCAN": {"vacuum_step_hafnia_less_silica_eV": -1.391, "slab_gap_eV": 3.456, "highest_filled_state_shares": {"O": 0.96, "Si": 0.02, "Hf": 0.01, "Tb": 0.01, "P": 0.0}, "lowest_empty_state_shares": {"O": 0.43, "Si": 0.0, "Hf": 0.57, "Tb": 0.0, "P": 0.0}, "threshold_shift_V": -0.198, "largest_force_left_eV_per_angstrom": 0.079, "dopants": {"P": {"effective_coordination_number": 3.93, "oxygen_bond_angstrom": 1.531, "share_of_its_oxygens_on_Si": 0.14, "share_of_its_oxygens_on_Hf": 0.57}, "Tb": {"effective_coordination_number": 5.19, "oxygen_bond_angstrom": 2.283, "share_of_its_oxygens_on_Si": 0.4, "share_of_its_oxygens_on_Hf": 0.68}}, "Si_O_Si_bridges": 44, "oxygens_on_one_Si": 9, "O_O_bonds": 0}, "structure_from_the_learned_potentials": {"cell_angstrom": [10.5, 10.5, 29.0], "elements": "O Si O O Si O O O O O O O Si Si O O Si Si O O Si O O O O O O Si Si O Si Si O Si Si Si O Si O O O Si Si O O O O O Si Si O O Si Si O O O O O O Si O O O O Si O O O O Si O O O O Hf O O Hf O O O O O O O Hf O O O O O O Hf O O O O Hf O O O Hf Hf O O Hf Hf O O O O O O O O Hf O Hf O Hf Hf O Hf O Hf O Hf O Hf Hf O Hf O O Hf O Hf Hf O O Hf O Hf O O O Tb O O O P Tb O O O O O O Tb O P O Tb Tb Tb", "tags": "1110101000100111000001001001111110110001010111110001001000010100101100101222221122111122212121221122121111222111111212221222212121112121222112111111111111111111111111", "positions_angstrom": [[2.619, 5.221, 9.991], [2.34, 6.066, 14.181], [9.611, 2.31, 11.43], [10.174, 3.996, 5.024], [4.446, 1.884, 10.945], [6.128, 1.006, 5.502], [5.542, 1.431, 9.884], [4.032, 7.667, 8.126], [0.287, 7.834, 7.34], [8.171, 8.088, 7.69], [5.013, 2.926, 12.076], [9.475, 1.37, 5.416], [5.433, 10.312, 6.397], [3.713, 4.157, 9.398], [9.876, 8.546, 9.682], [7.533, 0.969, 12.251], [9.619, 8.668, 8.09], [2.504, 10.096, 6.658], [2.319, 4.42, 5.403], [2.261, 8.677, 5.856], [0.765, 8.012, 5.796], [6.871, 7.169, 9.713], [1.303, 0.606, 6.285], [10.314, 9.224, 5.185], [8.132, 7.397, 12.1], [5.412, 8.695, 6.079], [7.575, 3.194, 5.326], [1.725, 5.46, 11.294], [4.48, 9.409, 11.704], [5.156, 4.478, 10.081], [6.732, 7.317, 11.301], [8.038, 1.895, 11.04], [10.1, 4.19, 9.65], [4.936, 7.294, 6.822], [6.07, 4.177, 11.599], [9.959, 3.895, 11.216], [6.409, 2.52, 7.629], [6.594, 1.3, 8.69], [6.242, 6.45, 7.269], [3.316, 2.656, 10.032], [8.523, 5.543, 8.248], [0.518, 8.081, 10.752], [10.264, 0.127, 6.069], [7.996, 1.227, 9.525], [0.471, 6.47, 11.042], [3.471, 8.794, 12.752], [6.191, 5.88, 11.896], [5.969, 8.672, 11.879], [9.132, 2.937, 5.733], [0.816, 5.0, 5.657], [6.099, 10.469, 7.879], [1.983, 8.138, 10.046], [6.217, 2.586, 6.003], [9.75, 4.507, 8.122], [2.538, 5.969, 12.573], [9.269, 3.171, 7.337], [0.504, 5.069, 7.255], [4.152, 6.164, 5.945], [0.719, 6.55, 5.092], [4.296, 9.189, 10.122], [3.755, 4.588, 6.176], [7.348, 3.385, 10.857], [2.544, 9.824, 8.25], [3.454, 4.271, 7.739], [0.306, 8.97, 12.101], [7.463, 6.754, 8.261], [9.284, 4.723, 12.423], [10.329, 9.661, 14.857], [3.888, 0.28, 6.256], [4.923, 3.544, 5.677], [3.195, 8.641, 9.118], [9.679, 10.195, 7.532], [1.027, 1.131, 17.019], [2.727, 2.336, 21.956], [0.001, 2.327, 22.15], [4.131, 7.577, 22.446], [2.759, 0.578, 23.907], [8.011, 0.579, 23.907], [7.923, 5.8, 13.603], [4.01, 7.936, 20.257], [10.495, 5.824, 22.155], [8.005, 4.078, 23.921], [2.671, 8.181, 17.746], [3.498, 2.37, 17.713], [8.982, 2.37, 18.327], [1.694, 4.725, 14.776], [9.378, 4.074, 22.446], [2.755, 4.076, 23.916], [0.32, 0.572, 23.965], [8.656, 7.532, 14.528], [2.718, 5.821, 21.958], [4.753, 5.503, 16.837], [7.968, 5.822, 21.96], [8.802, 3.851, 16.763], [7.978, 2.338, 21.96], [0.001, 9.322, 22.147], [1.496, 2.766, 19.514], [1.364, 6.52, 19.551], [1.468, 2.326, 23.538], [8.008, 7.575, 23.911], [7.119, 3.062, 16.0], [5.566, 7.582, 23.976], [5.418, 9.375, 19.794], [0.285, 1.205, 18.886], [6.768, 4.051, 13.249], [9.089, 7.642, 17.882], [4.131, 4.078, 22.445], [6.72, 2.33, 23.543], [5.247, 9.326, 22.154], [1.798, 1.451, 14.32], [9.903, 4.409, 20.295], [6.849, 8.134, 19.386], [9.362, 10.281, 17.841], [5.79, 2.668, 19.254], [7.875, 0.304, 14.895], [0.316, 7.575, 23.97], [2.856, 1.392, 15.997], [5.571, 0.578, 23.968], [9.383, 7.573, 22.443], [5.564, 4.078, 23.974], [8.576, 9.123, 19.348], [4.137, 0.58, 22.442], [2.756, 7.575, 23.913], [6.715, 5.827, 23.546], [5.252, 2.331, 22.153], [7.626, 2.022, 19.791], [5.244, 5.83, 22.159], [2.115, 8.359, 19.809], [2.725, 9.325, 21.957], [1.469, 4.776, 20.348], [9.024, 5.94, 19.062], [3.543, 4.194, 20.327], [1.467, 9.322, 23.538], [3.17, 9.829, 15.876], [7.977, 9.325, 21.958], [3.576, 2.324, 19.68], [0.313, 4.074, 23.972], [9.388, 0.574, 22.44], [6.718, 9.327, 23.54], [4.627, 2.094, 15.378], [9.319, 0.637, 20.322], [1.464, 5.822, 23.542], [7.618, 4.794, 18.212], [9.516, 0.516, 16.012], [4.743, 7.926, 16.209], [4.636, 9.712, 17.903], [9.755, 2.456, 15.522], [10.073, 6.975, 16.006], [9.454, 7.614, 20.37], [9.111, 5.06, 15.108], [4.238, 0.548, 11.876], [4.99, 6.42, 15.673], [6.474, 2.033, 14.12], [1.049, 4.003, 11.739], [4.176, 0.515, 20.358], [10.149, 5.235, 17.567], [6.96, 0.2, 19.537], [1.292, 10.08, 19.466], [6.329, 6.361, 15.022], [5.432, 3.461, 17.197], [1.505, 7.359, 14.692], [3.763, 8.892, 16.969], [3.911, 6.232, 14.606], [0.458, 3.258, 13.944], [8.642, 9.304, 13.312], [1.743, 9.453, 13.78]]}, "structure_after_r2SCAN": {"cell_angstrom": [10.5, 10.5, 29.0], "elements": "O Si O O Si O O O O O O O Si Si O O Si Si O O Si O O O O O O Si Si O Si Si O Si Si Si O Si O O O Si Si O O O O O Si Si O O Si Si O O O O O O Si O O O O Si O O O O Si O O O O Hf O O Hf O O O O O O O Hf O O O O O O Hf O O O O Hf O O O Hf Hf O O Hf Hf O O O O O O O O Hf O Hf O Hf Hf O Hf O Hf O Hf O Hf Hf O Hf O O Hf O Hf Hf O O Hf O Hf O O O Tb O O O P Tb O O O O O O Tb O P O Tb Tb Tb", "tags": "1110101000100111000001001001111110110001010111110001001000010100101100101222221122111122212121221122121111222111111212221222212121112121222112111111111111111111111111", "positions_angstrom": [[2.671, 5.234, 9.976], [2.38, 6.192, 14.131], [9.666, 2.262, 11.35], [10.174, 3.996, 5.024], [4.447, 1.869, 10.939], [6.128, 1.006, 5.502], [5.549, 1.41, 9.89], [4.032, 7.667, 8.126], [0.287, 7.834, 7.34], [8.171, 8.088, 7.69], [5.04, 2.907, 12.055], [9.475, 1.37, 5.416], [5.433, 10.312, 6.397], [3.734, 4.142, 9.385], [9.876, 8.522, 9.673], [7.597, 0.923, 12.189], [9.619, 8.668, 8.09], [2.504, 10.096, 6.658], [2.319, 4.42, 5.403], [2.261, 8.677, 5.856], [0.765, 8.012, 5.796], [6.85, 7.17, 9.691], [1.303, 0.606, 6.285], [10.314, 9.224, 5.185], [8.155, 7.353, 12.033], [5.412, 8.695, 6.079], [7.575, 3.194, 5.326], [1.752, 5.459, 11.257], [4.516, 9.389, 11.678], [5.187, 4.44, 10.05], [6.735, 7.292, 11.275], [8.085, 1.866, 10.99], [10.161, 4.174, 9.617], [4.936, 7.294, 6.822], [6.107, 4.144, 11.56], [10.034, 3.835, 11.159], [6.409, 2.52, 7.629], [6.594, 1.3, 8.69], [6.242, 6.45, 7.269], [3.321, 2.647, 10.029], [8.523, 5.543, 8.248], [0.539, 8.056, 10.71], [10.264, 0.127, 6.069], [8.013, 1.204, 9.479], [0.483, 6.449, 11.011], [3.527, 8.72, 12.703], [6.207, 5.848, 11.85], [6.011, 8.666, 11.845], [9.132, 2.937, 5.733], [0.816, 5.0, 5.657], [6.099, 10.469, 7.879], [2.007, 8.105, 10.022], [6.217, 2.586, 6.003], [9.75, 4.507, 8.122], [2.55, 5.984, 12.538], [9.269, 3.171, 7.337], [0.504, 5.069, 7.255], [4.152, 6.164, 5.945], [0.719, 6.55, 5.092], [4.315, 9.21, 10.098], [3.755, 4.588, 6.176], [7.38, 3.346, 10.804], [2.544, 9.824, 8.25], [3.454, 4.271, 7.739], [0.344, 8.972, 12.029], [7.463, 6.754, 8.261], [9.346, 4.667, 12.352], [10.34, 9.803, 14.61], [3.888, 0.28, 6.256], [4.923, 3.544, 5.677], [3.208, 8.645, 9.108], [9.679, 10.195, 7.532], [1.03, 1.105, 16.828], [2.837, 2.083, 21.709], [0.111, 2.075, 21.904], [4.241, 7.324, 22.199], [2.869, 0.326, 23.66], [8.121, 0.327, 23.66], [7.989, 5.768, 13.51], [4.104, 7.702, 20.0], [10.605, 5.571, 21.908], [8.115, 3.826, 23.675], [2.74, 8.099, 17.494], [3.516, 2.361, 17.562], [8.99, 2.065, 18.04], [1.458, 5.041, 14.802], [9.488, 3.822, 22.199], [2.865, 3.823, 23.67], [0.43, 0.32, 23.719], [8.887, 7.416, 14.42], [2.829, 5.569, 21.712], [5.006, 5.671, 16.799], [8.078, 5.569, 21.714], [8.791, 3.673, 16.625], [8.088, 2.085, 21.714], [0.112, 9.07, 21.9], [1.56, 2.572, 19.343], [1.515, 6.328, 19.296], [1.579, 2.074, 23.292], [8.118, 7.322, 23.665], [7.073, 3.027, 15.878], [5.677, 7.329, 23.729], [5.537, 9.118, 19.557], [0.382, 1.004, 18.701], [6.83, 4.017, 13.178], [9.116, 7.377, 17.693], [4.241, 3.826, 22.199], [6.83, 2.077, 23.296], [5.358, 9.074, 21.907], [1.829, 1.611, 14.175], [9.968, 4.18, 20.077], [6.962, 7.835, 19.241], [9.57, 9.989, 17.664], [5.849, 2.397, 19.071], [7.801, 0.167, 14.864], [0.427, 7.323, 23.724], [2.87, 1.45, 15.843], [5.681, 0.326, 23.722], [9.493, 7.32, 22.196], [5.674, 3.826, 23.728], [8.674, 8.88, 19.118], [4.247, 0.328, 22.195], [2.866, 7.322, 23.666], [6.825, 5.575, 23.299], [5.362, 2.078, 21.906], [7.683, 1.763, 19.549], [5.354, 5.577, 21.913], [2.234, 8.184, 19.566], [2.836, 9.073, 21.711], [1.548, 4.582, 20.098], [8.988, 5.73, 18.927], [3.657, 3.96, 20.095], [1.578, 9.07, 23.291], [3.203, 9.908, 15.756], [8.088, 9.073, 21.712], [3.635, 2.082, 19.496], [0.424, 3.821, 23.725], [9.498, 0.322, 22.194], [6.828, 9.074, 23.293], [4.62, 2.144, 15.245], [9.406, 0.402, 20.096], [1.574, 5.57, 23.296], [7.588, 4.528, 18.135], [9.468, 0.434, 15.906], [4.674, 7.961, 15.774], [4.779, 9.521, 17.68], [9.689, 2.342, 15.334], [10.286, 6.716, 15.885], [9.604, 7.401, 20.144], [9.145, 4.905, 14.995], [4.229, 0.531, 11.877], [5.064, 6.427, 15.507], [6.46, 1.973, 14.037], [1.112, 3.984, 11.689], [4.306, 0.26, 20.128], [10.146, 4.99, 17.475], [7.073, -0.07, 19.255], [1.524, 9.98, 19.256], [6.37, 6.43, 14.783], [5.464, 3.513, 17.157], [1.711, 7.568, 14.636], [3.805, 8.861, 16.722], [3.939, 5.94, 14.578], [0.388, 3.399, 13.912], [8.673, 9.269, 13.228], [1.794, 9.624, 13.618]]}, "notes_on_the_results": {"known_limit": "Where our DFT code holds a lanthanide's 4f shell in the core, it uses pslibrary's PAW files with an added f projector. That projector was set by agreement with VASP, so a repeat in VASP isn't wholly independent. "}, "run_times": ["melt and quench of 2 cells with the learned potential PET-MAD, 64 runs (166 atoms): 2,420 to 5,360 s each on 4 vCPUs (AMD EPYC, Intel Xeon).", "r²SCAN relaxation in our DFT code, 128 runs (166 atoms): 146 to 1,028 s each on 16 vCPUs (AMD EPYC, Intel Xeon).", "HSE06 single point in our DFT code, 4 runs (166 atoms): 544 to 955 s each on 16 vCPUs (AMD EPYC, Intel Xeon)."]}